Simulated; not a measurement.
{"material": "Pb(111) on OsB₂(110) (ruthenium diboride structure)", "family": "metal films on borides", "design": {"metal": "Pb(111)", "substrate": "OsB2(110)"}, "interface": "Pb(111) on OsB₂(110) (ruthenium diboride structure)", "metal_structure": "fcc", "model": "A clean film on a clean face, at 0 K. It is strained to a common cell with at least six of its atoms to a layer, and never to a smaller one or a multiple of that, even where the two lattices match, so it usually meets the face at many different sites. The work of adhesion is the work to part them, or twice the metal's surface energy if that is less. The contact angle follows from it by the Young–Dupré equation.", "method": "r²SCAN+rVV10 with PAW at 450 eV, in the DFT code. The learned potential PET-MAD searched for the face's reconstruction and the film's placing, and DFT relaxed the lowest that it found, with the ceramic's lower half held and the film's outer layers rigid. There is no dipole correction. Each material's crystal and surface energy, and an insulator's band edges, were calculated once beforehand, and aren't among this design's timed runs.", "check_against_measurements": {"summary": "The work of adhesion was compared with published wetting, mostly read at second hand (Samsonov 1973, Passerone 2006 and 2007, and others). Nearly all is of liquid drops, whose works were divided by 0.78, the median ratio of the liquids' measured tensions to the calculated surface energies. On 18 pairs, changes were 1.21 J/m² off, against 1.36 for predicting none. All 18 were calculated to wet fully, though 13 were measured at over 90°, perhaps on oxidised faces. Each value is then twice the metal's surface energy, whatever the substrate. With one disputed pair, Cu on TiB₂, the method is no better than predicting no change. The height is unchecked. Those pairs are all on TiB₂, ZrB₂ and HfB₂, so the other borides are unchecked, as are films of Sb, Bi and compounds.", "properties": {"work of adhesion": {"bar": "missed, with an error in a change of 1.21 J/m² where at most 0.45 was allowed, and 55% of signs right where 80% were needed", "least_change_taken_as_resolved": "1.3 J/m²"}}}, "known_limit": "The work to part is the strained film's, while the metal's surface energy is the unstrained one. The contact angle, the cap on the work of adhesion and any interface energy therefore mix the two, and may be biased where the strain changes the film's area by over 5%, as it does in this cell. The size of that bias wasn't calculated.", "caution": "Some of these results are doubtful; see the notes after them.", "work_of_adhesion_J_per_m2": 0.93, "work_to_part_J_per_m2": 1.48, "work_to_part_before_sides_relax_J_per_m2": 1.81, "work_to_part_by_PET_MAD_J_per_m2": 1.08, "given_back_as_sides_relax_J_per_m2": {"film": 0.29, "ceramic": 0.03}, "contact_angle_degrees": 0, "metal_surface_energy_J_per_m2": 0.47, "ceramic_surface_energy_mean_of_both_faces_J_per_m2": 2.48, "first_layer_above_highest_ceramic_atom_angstrom": 2.42, "first_layer_to_nearest_ceramic_atom": {"Pb–B": {"least_angstrom": 2.93, "mean_angstrom": 3.01, "film_atoms": 12, "film_atoms_near_the_least": 12, "near_means_within_angstrom": 0.35}, "Pb–Os": {"least_angstrom": 2.89, "mean_angstrom": 2.93, "film_atoms": 12, "film_atoms_near_the_least": 12, "near_means_within_angstrom": 0.35}}, "in_the_top_angstrom_of_a_cell_of_the_bare_face": "4 B and 2 Os", "area_angstrom2": 134.0, "film_principal_strains": [0.0439, 0.0065], "angle_as_laid_between_film_shortest_in_plane_bond_and_face_shortest_repeat_degrees": 30.9, "k_mesh": [3, 2, 1], "crystals": ["OsB₂ is indexed in Pmmn, with a = 2.871 Å, b = 4.674 Å, c = 4.071 Å, as DFT relaxed it. It started from the Crystallography Open Database's entry 1510804, which PET-MAD relaxed first."], "structure_relaxed_by_PET_MAD": {"cell_angstrom": [[-10.97, 0.0, 0.0], [0.0, -12.214, 0.0], [0.0, 0.0, 30.393]], "elements": ["B", "B", "B", "B", "B", "B", "B", "B", "B", "B", "B", "B", "Os", "Os", "Os", "Os", "Os", "Os", "Os", "Os", "Os", "Os", "Os", "Os", "B", "B", "B", "B", "B", "B", "B", "B", "B", "B", "B", "B", "B", "B", "B", "B", "B", "B", "B", "B", "B", "B", "B", "B", "Os", "Os", "Os", "Os", "Os", "Os", "Os", "Os", "Os", "Os", "Os", "Os", "B", "B", "B", "B", "B", "B", "B", "B", "B", "B", "B", "B", "B", "B", "B", "B", "B", "B", "B", "B", "B", "B", "B", "B", "Os", "Os", "Os", "Os", "Os", "Os", "Os", "Os", "Os", "Os", "Os", "Os", "B", "B", "B", "B", "B", "B", "B", "B", "B", "B", "B", "B", "B", "B", "B", "B", "B", "B", "B", "B", "B", "B", "B", "B", "Os", "Os", "Os", "Os", "Os", "Os", "Os", "Os", "Os", "Os", "Os", "Os", "B", "B", "B", "B", "B", "B", "B", "B", "B", "B", "B", "B", "Pb", "Pb", "Pb", "Pb", "Pb", "Pb", "Pb", "Pb", "Pb", "Pb", "Pb", "Pb", "Pb", "Pb", "Pb", "Pb", "Pb", "Pb", "Pb", "Pb", "Pb", "Pb", "Pb", "Pb", "Pb", "Pb", "Pb", "Pb", "Pb", "Pb", "Pb", "Pb", "Pb", "Pb", "Pb", "Pb", "Pb", "Pb", "Pb", "Pb", "Pb", "Pb", "Pb", "Pb", "Pb", "Pb", "Pb", "Pb"], "positions_angstrom": [[-1.711, -6.668, 5.5], [-7.196, -6.668, 5.5], [-1.711, -2.596, 5.5], [-7.196, -2.596, 5.5], [-1.711, -10.739, 5.5], [-7.196, -10.739, 5.5], [-4.453, -5.548, 5.5], [-9.938, -5.548, 5.5], [-4.453, -1.476, 5.5], [-9.938, -1.476, 5.5], [-4.453, -9.619, 5.5], [-9.938, -9.619, 5.5], [-2.544, -4.695, 5.966], [-8.029, -4.695, 5.966], [-2.544, -0.624, 5.966], [-8.029, -0.624, 5.966], [-2.544, -8.766, 5.966], [-8.029, -8.766, 5.966], [-5.286, -7.52, 5.967], [-10.771, -7.52, 5.967], [-5.286, -3.449, 5.967], [-10.771, -3.449, 5.967], [-5.286, -11.592, 5.967], [-10.771, -11.592, 5.967], [-0.574, -5.528, 6.246], [-6.059, -5.528, 6.246], [-0.574, -1.456, 6.246], [-6.059, -1.456, 6.246], [-0.574, -9.599, 6.246], [-6.059, -9.599, 6.246], [-3.316, -6.688, 6.247], [-8.802, -6.688, 6.247], [-3.316, -2.616, 6.247], [-8.802, -2.616, 6.247], [-3.316, -10.759, 6.247], [-8.802, -10.759, 6.247], [-0.205, -6.666, 7.864], [-5.69, -6.666, 7.864], [-0.205, -2.594, 7.864], [-5.69, -2.594, 7.864], [-0.205, -10.737, 7.864], [-5.69, -10.737, 7.864], [-2.948, -5.548, 7.864], [-8.433, -5.548, 7.864], [-2.948, -1.477, 7.864], [-8.433, -1.477, 7.864], [-2.948, -9.62, 7.864], [-8.433, -9.62, 7.864], [-0.978, -4.693, 8.377], [-6.463, -4.693, 8.377], [-0.978, -0.621, 8.377], [-6.463, -0.621, 8.377], [-0.978, -8.764, 8.377], [-6.463, -8.764, 8.377], [-3.72, -7.521, 8.376], [-9.205, -7.521, 8.376], [-3.72, -3.449, 8.376], [-9.205, -3.449, 8.376], [-3.72, -11.592, 8.376], [-9.205, -11.592, 8.376], [-4.494, -5.542, 8.829], [-9.979, -5.542, 8.829], [-4.494, -1.471, 8.829], [-9.979, -1.471, 8.829], [-4.494, -9.614, 8.829], [-9.979, -9.614, 8.829], [-1.752, -6.672, 8.829], [-7.237, -6.672, 8.829], [-1.752, -2.6, 8.829], [-7.237, -2.6, 8.829], [-1.752, -10.743, 8.829], [-7.237, -10.743, 8.829], [-4.163, -6.667, 10.334], [-9.648, -6.666, 10.334], [-4.163, -2.596, 10.333], [-9.649, -2.595, 10.334], [-4.163, -10.738, 10.335], [-9.648, -10.739, 10.334], [-1.42, -5.546, 10.335], [-6.907, -5.545, 10.334], [-1.42, -1.474, 10.334], [-6.906, -1.475, 10.335], [-1.422, -9.616, 10.335], [-6.904, -9.617, 10.335], [-4.944, -4.703, 10.795], [-10.429, -4.703, 10.801], [-4.945, -0.632, 10.796], [-10.429, -0.632, 10.799], [-4.944, -8.775, 10.802], [-10.429, -8.775, 10.796], [-2.205, -7.512, 10.798], [-7.691, -7.512, 10.796], [-2.204, -3.441, 10.796], [-7.692, -3.441, 10.798], [-2.206, -11.584, 10.798], [-7.688, -11.584, 10.798], [-2.974, -5.545, 11.282], [-8.46, -5.544, 11.289], [-2.974, -1.475, 11.282], [-8.46, -1.473, 11.286], [-2.975, -9.615, 11.289], [-8.458, -9.619, 11.281], [-0.232, -6.668, 11.286], [-5.718, -6.668, 11.284], [-0.233, -2.597, 11.289], [-5.718, -2.597, 11.282], [-0.233, -10.74, 11.283], [-5.717, -10.74, 11.291], [-2.612, -6.684, 12.852], [-8.096, -6.682, 12.848], [-2.612, -2.609, 12.847], [-8.1, -2.616, 12.853], [-2.613, -10.757, 12.852], [-8.096, -10.754, 12.853], [-5.354, -5.534, 12.843], [-10.838, -5.533, 12.853], [-5.352, -1.465, 12.843], [-10.839, -1.461, 12.852], [-5.353, -9.605, 12.854], [-10.838, -9.605, 12.844], [-3.383, -4.693, 13.224], [-8.868, -4.698, 13.239], [-3.387, -0.62, 13.223], [-8.866, -0.622, 13.231], [-3.382, -8.768, 13.239], [-8.872, -8.765, 13.221], [-0.646, -7.526, 13.231], [-6.129, -7.525, 13.225], [-0.646, -3.453, 13.231], [-6.131, -3.457, 13.226], [-0.643, -11.594, 13.227], [-6.129, -11.596, 13.236], [-1.459, -5.539, 13.649], [-6.943, -5.543, 13.659], [-1.46, -1.468, 13.665], [-6.942, -1.47, 13.636], [-1.458, -9.614, 13.642], [-6.946, -9.613, 13.658], [-4.203, -6.674, 13.638], [-9.689, -6.678, 13.652], [-4.204, -2.607, 13.656], [-9.688, -2.604, 13.651], [-4.202, -10.746, 13.661], [-9.689, -10.747, 13.644], [-8.807, -17.528, 16.127], [-11.656, -19.357, 16.126], [-11.391, -11.177, 16.127], [-11.514, -15.073, 16.102], [-14.189, -17.226, 16.151], [-16.879, -19.268, 16.097], [-14.231, -9.328, 16.149], [-14.36, -13.376, 16.052], [-6.11, -15.336, 16.125], [-8.737, -21.191, 16.112], [-6.112, -11.09, 16.137], [-8.697, -13.308, 16.143], [-8.502, -15.972, 19.159], [-10.28, -19.107, 19.238], [-8.52, -10.077, 19.266], [-10.405, -13.01, 19.171], [-12.172, -16.143, 19.21], [-14.007, -19.162, 19.165], [-12.178, -9.886, 19.238], [-13.944, -12.921, 19.259], [-15.788, -16.086, 19.209], [-6.736, -19.07, 19.301], [-15.862, -9.909, 19.224], [-6.597, -13.016, 19.147], [-6.696, -15.126, 22.033], [-8.525, -18.18, 22.033], [-6.696, -9.019, 22.033], [-8.525, -12.073, 22.033], [-10.353, -15.126, 22.033], [-12.182, -18.18, 22.033], [-10.353, -9.019, 22.033], [-12.182, -12.073, 22.033], [-14.01, -15.126, 22.033], [-15.838, -18.18, 22.033], [-14.01, -9.019, 22.033], [-15.838, -12.073, 22.033], [-10.353, -17.162, 24.893], [-12.182, -20.215, 24.893], [-10.353, -11.055, 24.893], [-12.182, -14.108, 24.893], [-14.01, -17.162, 24.893], [-15.838, -20.215, 24.893], [-14.01, -11.055, 24.893], [-15.838, -14.108, 24.893], [-6.696, -17.162, 24.893], [-8.525, -20.215, 24.893], [-6.696, -11.055, 24.893], [-8.525, -14.108, 24.893]]}, "structure_relaxed_by_DFT": {"cell_angstrom": [[-10.97, 0.0, 0.0], [0.0, -12.214, 0.0], [0.0, 0.0, 30.393]], "elements": ["B", "B", "B", "B", "B", "B", "B", "B", "B", "B", "B", "B", "Os", "Os", "Os", "Os", "Os", "Os", "Os", "Os", "Os", "Os", "Os", "Os", "B", "B", "B", "B", "B", "B", "B", "B", "B", "B", "B", "B", "B", "B", "B", "B", "B", "B", "B", "B", "B", "B", "B", "B", "Os", "Os", "Os", "Os", "Os", "Os", "Os", "Os", "Os", "Os", "Os", "Os", "B", "B", "B", "B", "B", "B", "B", "B", "B", "B", "B", "B", "B", "B", "B", "B", "B", "B", "B", "B", "B", "B", "B", "B", "Os", "Os", "Os", "Os", "Os", "Os", "Os", "Os", "Os", "Os", "Os", "Os", "B", "B", "B", "B", "B", "B", "B", "B", "B", "B", "B", "B", "B", "B", "B", "B", "B", "B", "B", "B", "B", "B", "B", "B", "Os", "Os", "Os", "Os", "Os", "Os", "Os", "Os", "Os", "Os", "Os", "Os", "B", "B", "B", "B", "B", "B", "B", "B", "B", "B", "B", "B", "Pb", "Pb", "Pb", "Pb", "Pb", "Pb", "Pb", "Pb", "Pb", "Pb", "Pb", "Pb", "Pb", "Pb", "Pb", "Pb", "Pb", "Pb", "Pb", "Pb", "Pb", "Pb", "Pb", "Pb", "Pb", "Pb", "Pb", "Pb", "Pb", "Pb", "Pb", "Pb", "Pb", "Pb", "Pb", "Pb", "Pb", "Pb", "Pb", "Pb", "Pb", "Pb", "Pb", "Pb", "Pb", "Pb", "Pb", "Pb"], "positions_angstrom": [[-1.711, -6.668, 5.5], [-7.196, -6.668, 5.5], [-1.711, -2.596, 5.5], [-7.196, -2.596, 5.5], [-1.711, -10.739, 5.5], [-7.196, -10.739, 5.5], [-4.453, -5.548, 5.5], [-9.938, -5.548, 5.5], [-4.453, -1.476, 5.5], [-9.938, -1.476, 5.5], [-4.453, -9.619, 5.5], [-9.938, -9.619, 5.5], [-2.544, -4.695, 5.966], [-8.029, -4.695, 5.966], [-2.544, -0.624, 5.966], [-8.029, -0.624, 5.966], [-2.544, -8.766, 5.966], [-8.029, -8.766, 5.966], [-5.286, -7.52, 5.967], [-10.771, -7.52, 5.967], [-5.286, -3.449, 5.967], [-10.771, -3.449, 5.967], [-5.286, -11.592, 5.967], [-10.771, -11.592, 5.967], [-0.574, -5.528, 6.246], [-6.059, -5.528, 6.246], [-0.574, -1.456, 6.246], [-6.059, -1.456, 6.246], [-0.574, -9.599, 6.246], [-6.059, -9.599, 6.246], [-3.316, -6.688, 6.247], [-8.802, -6.688, 6.247], [-3.316, -2.616, 6.247], [-8.802, -2.616, 6.247], [-3.316, -10.759, 6.247], [-8.802, -10.759, 6.247], [-0.205, -6.666, 7.864], [-5.69, -6.666, 7.864], [-0.205, -2.594, 7.864], [-5.69, -2.594, 7.864], [-0.205, -10.737, 7.864], [-5.69, -10.737, 7.864], [-2.948, -5.548, 7.864], [-8.433, -5.548, 7.864], [-2.948, -1.477, 7.864], [-8.433, -1.477, 7.864], [-2.948, -9.62, 7.864], [-8.433, -9.62, 7.864], [-0.978, -4.693, 8.377], [-6.463, -4.693, 8.377], [-0.978, -0.621, 8.377], [-6.463, -0.621, 8.377], [-0.978, -8.764, 8.377], [-6.463, -8.764, 8.377], [-3.72, -7.521, 8.376], [-9.205, -7.521, 8.376], [-3.72, -3.449, 8.376], [-9.205, -3.449, 8.376], [-3.72, -11.592, 8.376], [-9.205, -11.592, 8.376], [-4.494, -5.542, 8.829], [-9.979, -5.542, 8.829], [-4.494, -1.471, 8.829], [-9.979, -1.471, 8.829], [-4.494, -9.614, 8.829], [-9.979, -9.614, 8.829], [-1.752, -6.672, 8.829], [-7.237, -6.672, 8.829], [-1.752, -2.6, 8.829], [-7.237, -2.6, 8.829], [-1.752, -10.743, 8.829], [-7.237, -10.743, 8.829], [-4.173, -6.662, 10.322], [-9.66, -6.662, 10.324], [-4.174, -2.59, 10.323], [-9.659, -2.592, 10.324], [-4.175, -10.733, 10.324], [-9.66, -10.734, 10.322], [-1.431, -5.551, 10.323], [-6.918, -5.551, 10.323], [-1.431, -1.48, 10.323], [-6.916, -1.48, 10.323], [-1.433, -9.624, 10.323], [-6.916, -9.622, 10.323], [-4.958, -4.692, 10.787], [-10.442, -4.693, 10.794], [-4.958, -0.622, 10.792], [-10.443, -0.622, 10.79], [-4.957, -8.765, 10.793], [-10.444, -8.764, 10.789], [-2.214, -7.521, 10.79], [-7.702, -7.52, 10.79], [-2.215, -3.449, 10.789], [-7.699, -3.45, 10.792], [-2.216, -11.592, 10.794], [-7.699, -11.592, 10.787], [-2.98, -5.551, 11.278], [-8.467, -5.549, 11.283], [-2.98, -1.481, 11.281], [-8.466, -1.48, 11.278], [-2.981, -9.622, 11.281], [-8.465, -9.625, 11.277], [-0.238, -6.662, 11.283], [-5.724, -6.661, 11.276], [-0.239, -2.592, 11.282], [-5.723, -2.591, 11.282], [-0.238, -10.734, 11.28], [-5.724, -10.735, 11.284], [-2.625, -6.686, 12.862], [-8.112, -6.689, 12.857], [-2.626, -2.613, 12.859], [-8.113, -2.618, 12.864], [-2.628, -10.763, 12.864], [-8.112, -10.755, 12.861], [-5.371, -5.524, 12.856], [-10.856, -5.527, 12.869], [-5.37, -1.456, 12.864], [-10.857, -1.456, 12.859], [-5.372, -9.598, 12.865], [-10.856, -9.596, 12.858], [-3.396, -4.698, 13.207], [-8.879, -4.702, 13.218], [-3.399, -0.624, 13.207], [-8.878, -0.625, 13.207], [-3.392, -8.772, 13.213], [-8.887, -8.77, 13.203], [-0.656, -7.519, 13.214], [-6.134, -7.516, 13.201], [-0.652, -3.446, 13.21], [-6.141, -3.446, 13.214], [-0.65, -11.587, 13.212], [-6.142, -11.588, 13.214], [-1.474, -5.538, 13.672], [-6.956, -5.541, 13.663], [-1.472, -1.467, 13.676], [-6.959, -1.467, 13.655], [-1.472, -9.613, 13.655], [-6.961, -9.608, 13.674], [-4.216, -6.674, 13.643], [-9.7, -6.678, 13.666], [-4.217, -2.608, 13.665], [-9.7, -2.604, 13.657], [-4.217, -10.745, 13.667], [-9.703, -10.746, 13.652], [-8.778, -17.53, 16.108], [-11.631, -19.328, 16.099], [-11.43, -11.213, 16.114], [-11.419, -15.086, 16.095], [-14.175, -17.134, 16.117], [-16.847, -19.313, 16.085], [-14.208, -9.259, 16.118], [-14.297, -13.377, 16.059], [-6.134, -15.31, 16.102], [-8.717, -21.201, 16.078], [-6.013, -11.085, 16.109], [-8.677, -13.163, 16.106], [-8.537, -16.02, 19.191], [-10.372, -19.075, 19.256], [-8.518, -9.962, 19.273], [-10.322, -12.977, 19.254], [-12.187, -16.064, 19.255], [-14.016, -19.112, 19.188], [-12.18, -9.903, 19.245], [-13.987, -12.948, 19.3], [-15.847, -16.035, 19.226], [-6.701, -19.08, 19.314], [-15.801, -9.932, 19.264], [-6.688, -12.984, 19.196], [-6.689, -15.138, 21.973], [-8.518, -18.192, 21.973], [-6.689, -9.032, 21.973], [-8.518, -12.085, 21.973], [-10.346, -15.138, 21.973], [-12.174, -18.192, 21.973], [-10.346, -9.032, 21.973], [-12.174, -12.085, 21.973], [-14.003, -15.138, 21.973], [-15.831, -18.192, 21.973], [-14.003, -9.032, 21.973], [-15.831, -12.085, 21.973], [-10.346, -17.174, 24.833], [-12.174, -20.228, 24.833], [-10.346, -11.067, 24.833], [-12.174, -14.121, 24.833], [-14.003, -17.174, 24.833], [-15.831, -20.228, 24.833], [-14.003, -11.067, 24.833], [-15.831, -14.121, 24.833], [-6.689, -17.174, 24.833], [-8.518, -20.228, 24.833], [-6.689, -11.067, 24.833], [-8.518, -14.121, 24.833]]}, "work_of_adhesion_is_capped": "The calculated work to part is larger than the metal's own work of cohesion, so the work of adhesion is the latter. The work to part is the interface's, and a margin of under about 0.1 J/m² doesn't settle which would break first.", "notes_on_the_results": {"warnings": ["The first layer's atoms have moved sideways against one another by 1.2 Å in rms, so that layer has turned or rearranged under the rest of the film, and the results are for that structure. In PET-MAD this placing takes 1.08 J/m² to part, against a median of 1.02 for all 16.", "Relaxed from where they part, the two sides would give 1.60 J/m². The work to part is less, since a side lies lower when it's relaxed as it was first made."]}, "run_times": ["search of a film's placings with PET-MAD (192 atoms): 124 s on 16 vCPUs (Intel Xeon).", "r²SCAN+rVV10 relaxation of a slab, 5 runs (48 to 192 atoms): 31 to 762 s each on 16 vCPUs (AMD EPYC, Intel Xeon)."]}